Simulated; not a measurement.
{"formula": "(NH4)6Sb4(SO4)3F12", "space_group": "P3", "property": "relaxed structure and ground state", "method": {"name": "r²SCAN0", "program": "dft", "in_general": "The crystal is relaxed with density functional theory in a plane-wave PAW code, using r²SCAN0, a hybrid of r²SCAN with a quarter of exact exchange, with spin. DFT starts from a learned potential's guess (PET-MAD or PET-OMat) where that lies near the starting structure, and from the starting structure too where the guess goes far. A few collinear magnetic orders are tried wherever a moment survives, and the relaxation keeps the starting symmetry unless such an order lowers it. All this is at 0 K, for perfectly ordered crystals, without zero-point energy, spin–orbit coupling, a Hubbard U or long-range dispersion forces. Here r²SCAN relaxes each crystal first and searches its magnetic orders. r²SCAN0 then relaxes it again on a coarser k-mesh, and its energy is corrected to the usual mesh by the change that r²SCAN shows between the two. In HSE06, where we tested it, that leaves an error of about 2 meV per atom in an insulator, and up to 20 in a metal. Where both functionals give a crystal no moments and a gap of over 0.15 eV, and r²SCAN shows that the coarser mesh displaces its structure, that is corrected in the same way."}, "values": {"volume_Å3_per_atom": 10.2, "density_g_per_cm3": 2.97, "formation_energy_eV_per_atom": -1.341, "band_gap_eV": 6.56, "least_direct_gap_eV": 6.56, "magnetic_order": "none"}, "structure": {"cell": {"a": 16.979, "c": 7.479}, "sites": [["N", "3d", 0.0305, 0.2752, 0], ["N", "3d", 0.0592, 0.4813, 0.6886], ["N", "3d", 0.1266, 0.7401, 0.4721], ["N", "3d", 0.2662, 0.2329, 0.7921], ["N", "3d", 0.3887, 0.1181, 0.358], ["N", "3d", 0.4558, 0.3956, 0.1552], ["H", "3d", 0.0067, 0.5625, 0.1689], ["H", "3d", 0.0404, 0.2467, 0.1112], ["H", "3d", 0.0256, 0.7929, 0.7677], ["H", "3d", 0.059, 0.2617, 0.8922], ["H", "3d", 0.0517, 0.4764, 0.552], ["H", "3d", 0.0802, 0.6734, 0.4904], ["H", "3d", 0.0731, 0.5436, 0.7334], ["H", "3d", 0.0609, 0.3441, 0.0191], ["H", "3d", 0.1103, 0.4697, 0.7239], ["H", "3d", 0.092, 0.7744, 0.4499], ["H", "3d", 0.1664, 0.7485, 0.3645], ["H", "3d", 0.1667, 0.7653, 0.5826], ["H", "3d", 0.2596, 0.1731, 0.7474], ["H", "3d", 0.2789, 0.2393, 0.9269], ["H", "3d", 0.2855, 0.0371, 0.9776], ["H", "3d", 0.3186, 0.2849, 0.7236], ["H", "3d", 0.3321, 0.1164, 0.3077], ["H", "3d", 0.3909, 0.0611, 0.3221], ["H", "3d", 0.3989, 0.3335, 0.1743], ["H", "3d", 0.3874, 0.1215, 0.4937], ["H", "3d", 0.4458, 0.1734, 0.3119], ["H", "3d", 0.4328, 0.0002, 0.7432], ["H", "3d", 0.5038, 0.4069, 0.2497], ["H", "3d", 0.4816, 0.4, 0.0304], ["Sb", "1a", 0, 0, 0.0123], ["Sb", "1b", "1/3", "2/3", 0.4662], ["Sb", "1c", "2/3", "1/3", 0.3936], ["Sb", "3d", 0.0189, 0.1522, 0.5146], ["Sb", "3d", 0.2191, 0.7192, 0.966], ["Sb", "3d", 0.5033, 0.201, 0.8758], ["S", "3d", 0.1256, 0.5088, 0.2333], ["S", "3d", 0.1966, 0.1729, 0.2441], ["S", "3d", 0.4956, 0.3631, 0.6107], ["O", "3d", 0.0169, 0.8209, 0.4256], ["O", "3d", 0.0369, 0.8778, 0.1257], ["O", "3d", 0.0398, 0.448, 0.321], ["O", "3d", 0.1282, 0.4739, 0.0531], ["O", "3d", 0.1337, 0.5992, 0.2136], ["O", "3d", 0.201, 0.0881, 0.2585], ["O", "3d", 0.2022, 0.5163, 0.3373], ["O", "3d", 0.2827, 0.2454, 0.1769], ["O", "3d", 0.4151, 0.3691, 0.568], ["O", "3d", 0.4711, 0.2665, 0.6198], ["O", "3d", 0.5316, 0.4052, 0.787], ["O", "3d", 0.566, 0.4091, 0.4736], ["F", "3d", 0.0567, 0.2612, 0.3795], ["F", "3d", 0.1001, 0.6461, 0.8552], ["F", "3d", 0.1008, 0.0288, 0.8495], ["F", "3d", 0.1025, 0.2352, 0.6992], ["F", "3d", 0.1613, 0.7704, 0.1016], ["F", "3d", 0.1934, 0.4306, 0.7764], ["F", "3d", 0.2363, 0.651, 0.6288], ["F", "3d", 0.2465, 0.0704, 0.6265], ["F", "3d", 0.3961, 0.1986, 0.9723], ["F", "3d", 0.4204, 0.1012, 0.7258], ["F", "3d", 0.4722, 0.1035, 0.0467], ["F", "3d", 0.5626, 0.2753, 0.2334]], "relaxed_in": "r²SCAN0", "starting_structure": "one from the Crystallography Open Database (Waskowska and Lis, Acta Crystallographica C (39,1983-), 1988), to which we added H by geometry, and in which we moved one misplaced Sb site", "before_relaxation": {"space_group": "P3", "cell": {"a": 17.07, "c": 7.515}, "sites": [["N", "3d", 0.0291, 0.2685, 0], ["N", "3d", 0.0606, 0.4868, 0.6887], ["N", "3d", 0.131, 0.7407, 0.4645], ["N", "3d", 0.2683, 0.2304, 0.7914], ["N", "3d", 0.3896, 0.12, 0.3543], ["N", "3d", 0.4556, 0.3905, 0.1487], ["H", "3d", 0.0015, 0.5717, 0.1552], ["H", "3d", 0.0134, 0.2389, 0.1181], ["H", "3d", 0.0231, 0.7862, 0.7935], ["H", "3d", 0.0321, 0.2271, 0.9116], ["H", "3d", 0.0649, 0.4764, 0.5604], ["H", "3d", 0.0701, 0.6901, 0.4951], ["H", "3d", 0.0831, 0.5519, 0.7094], ["H", "3d", 0.0885, 0.3248, 0.0068], ["H", "3d", 0.0976, 0.4678, 0.7576], ["H", "3d", 0.1286, 0.7973, 0.4541], ["H", "3d", 0.1507, 0.7278, 0.3498], ["H", "3d", 0.1744, 0.7477, 0.559], ["H", "3d", 0.2539, 0.1733, 0.7308], ["H", "3d", 0.288, 0.2295, 0.9149], ["H", "3d", 0.3011, 0.0178, 0.9634], ["H", "3d", 0.3174, 0.2821, 0.7264], ["H", "3d", 0.3272, 0.1076, 0.3327], ["H", "3d", 0.391, 0.0629, 0.3463], ["H", "3d", 0.4074, 0.3271, 0.1287], ["H", "3d", 0.4094, 0.1465, 0.4744], ["H", "3d", 0.4307, 0.1632, 0.2639], ["H", "3d", 0.4545, 0.0033, 0.7273], ["H", "3d", 0.4872, 0.3947, 0.2617], ["H", "3d", 0.4993, 0.4105, 0.0491], ["Sb", "1a", 0, 0, 0.0077], ["Sb", "1b", "1/3", "2/3", 0.4666], ["Sb", "1c", "2/3", "1/3", 0.3711], ["Sb", "3d", 0.0239, 0.1556, 0.514], ["Sb", "3d", 0.2175, 0.7233, 0.9621], ["Sb", "3d", 0.5045, 0.199, 0.8701], ["S", "3d", 0.1272, 0.5138, 0.2346], ["S", "3d", 0.1971, 0.1687, 0.2434], ["S", "3d", 0.4978, 0.3628, 0.6027], ["O", "3d", 0.0105, 0.8224, 0.4264], ["O", "3d", 0.0339, 0.8732, 0.1232], ["O", "3d", 0.0396, 0.4502, 0.3115], ["O", "3d", 0.1317, 0.4834, 0.0532], ["O", "3d", 0.1349, 0.6034, 0.2238], ["O", "3d", 0.1972, 0.0808, 0.2483], ["O", "3d", 0.2011, 0.5183, 0.3431], ["O", "3d", 0.2824, 0.2392, 0.1832], ["O", "3d", 0.4187, 0.3699, 0.5562], ["O", "3d", 0.4739, 0.2661, 0.6073], ["O", "3d", 0.5281, 0.4014, 0.783], ["O", "3d", 0.5714, 0.4124, 0.4723], ["F", "3d", 0.063, 0.2652, 0.3803], ["F", "3d", 0.0971, 0.6531, 0.8515], ["F", "3d", 0.1016, 0.0297, 0.8492], ["F", "3d", 0.1081, 0.2343, 0.6973], ["F", "3d", 0.163, 0.7776, 0.0988], ["F", "3d", 0.189, 0.4282, 0.776], ["F", "3d", 0.2374, 0.6546, 0.6256], ["F", "3d", 0.2452, 0.0628, 0.6238], ["F", "3d", 0.4, 0.2003, 0.9679], ["F", "3d", 0.4201, 0.0981, 0.7242], ["F", "3d", 0.4756, 0.1054, 0.0465], ["F", "3d", 0.5625, 0.282, 0.2136]]}}, "notes_on_the_results": {"notes": ["Relaxed (NH₄)₆Sb₄(SO₄)₃F₁₂: space group P3, 183 atoms in the primitive cell, 10.20 Å³ per atom, 2.97 g/cm³", "Neighbours: N1, N2, N3, N4, N5 and N6 have 4 H at 1.01 to 1.03 Å. H1, H5, H6, H8, H10, H14, H16, H18, H19, H23 and H24 have 1 N at 1.02 to 1.03 Å, and face 1 O at 1.78 to 1.99 Å (N–H···O 145 to 179°). H2 and H11 have 1 N at 1.01 to 1.02 Å, and face 1 F at 2.01 to 2.02 Å (N–H···F 136 to 143°). H3, H4, H7, H9, H12, H13, H20, H21 and H22 have 1 N at 1.02 Å, and face 1 F at 1.78 to 1.96 Å (N–H···F 148 to 178°). H15 has 1 N at 1.01 Å, and faces 1 F at 2.43 Å (N–H···F 170°). H17 has 1 N at 1.02 Å, and faces 1 O at 2.06 Å (N–H···O 165°). Sb1, Sb2 and Sb3 have 3 F at 1.95 to 1.96 Å and 3 O at 2.59 to 2.67 Å [SbF₃ trigonal pyramid]. Sb4 has 4 F (3 at 1.92 to 1.98 and 1 at 2.77 Å) and 2 O at 2.49 and 2.52 Å [SbF₃ trigonal pyramid]. Sb5 and Sb6 have 3 F at 1.90 to 1.96 Å and 2 O at 2.41 to 2.59 Å. S1, S2 and S3 have 4 O at 1.45 to 1.48 Å. O1, O2, O4, O5, O6, O7, O10, O11 and O12 have 1 S at 1.46 to 1.48 Å and 1 Sb at 2.41 to 2.67 Å (S–O–Sb 114 to 128°). O3, O8 and O9 have 1 S at 1.45 to 1.46 Å. F1, F5, F7, F9, F11 and F12 have 1 Sb at 1.90 to 1.96 Å. F2, F4, F6, F8 and F10 have 1 H at 1.78 to 1.88 Å on another atom and 1 Sb at 1.93 to 1.98 Å. F3 has 2 Sb at 1.95 and 2.77 Å (140° apart).", "The strongest bonds, judged by their lengths, form separate Sb₄S₃O₁₂F₁₂, Sb₃S₃O₁₂F₉, NH₄ and SbF₃ groups, and the shortest contact between those is H–O at 1.78 Å. Between atoms other than H it is Sb–O at 2.67 Å.", "DFT ends in this structure from the starting structure.", "Formation energy: −1.341 eV per atom, from N₂ molecules, H₂ molecules, rhombohedral Sb (space group R-3m), orthorhombic S₈ (space group Fddd), O₂ molecules and F₂ molecules.", "Magnetism: no moments.", "r²SCAN had relaxed the crystal to 10.29 Å³ per atom.", "Band gap (r²SCAN0): 6.56 eV, direct, at Γ. On this structure r²SCAN's gap is 4.63 eV, and direct."]}, "run_times": {"this_calculation": ["The learned potential PET-MAD, first guess at the structure, which DFT may not use (183 atoms): 2.9 min on 4 vCPUs (Intel Xeon).", "r²SCAN single point, 4 runs (183 atoms): from 23 s (2 k-points) to 3.4 min (9 k-points, spin-polarised) on 16 vCPUs, summing to 7.3 min.", "r²SCAN relaxation, 5 runs (183 atoms): from 80 s (24 k-points, 2 steps) to 3.2 min (9 k-points, 11 steps) on 16 vCPUs, summing to 9.8 min.", "r²SCAN0 relaxation (183 atoms, 2 k-points, 12 steps): 4.7 min on 32 vCPUs (Intel Xeon).", "r²SCAN single point with band energies, 2 runs (183 atoms, 9 k-points): 2.0 min (bands at 21 k-points) and 2.2 min (bands at 26 k-points) on 16 vCPUs (AMD EPYC).", "r²SCAN0 single point with band energies (183 atoms, 3 k-points, bands at 2 k-points): 7.3 min on 32 vCPUs (Intel Xeon).", "Together these used 12 vCPU-hours."]}}